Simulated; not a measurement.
{"formula": "CrSO4·3H2O", "space_group": "Cc", "property": "orbital make-up of the electronic states", "method": {"name": "r²SCAN+U (U = 1 eV on Cr), with Löwdin's projections of the states", "program": "our DFT code", "known_error": "In our tests on eleven compounds of Cr to Ni, VASP's U, which acts on other orbitals than our DFT code's, gave the d states 1 to 9 points more of the valence edge, in one made the lowest empty state another band's, and moved the d states' centre up by up to 0.4 eV and the anion's p down by up to 0.6 in the five where those were compared, while another choice of orbitals often changes a share by 10 to 60% of itself."}, "notes": ["Our DFT code projects the states on free atoms' orbitals, made orthogonal by Löwdin's method, and our own script averages over energy, so counts and shares are approximate.", "A shell's centre is the mean energy of the middle 80% of its filled states, over all its element's atoms, and its marks are the means around their 10% and 90% points. Its count includes its share of the bonds, so a formally empty shell has one too.", "Energies are from the valence-band top, and states are counted down to −12 eV. A shell may have gaps between its marks, so its centre is a mean and needn't be a level. Weight in a distant band can pull a mark far out, and the centre too.", "The U lowers the filled states of the shell that it acts on and raises the empty ones, so these figures depend on its size.", "The shares of the highest filled and the lowest empty state are means over any states that are degenerate with them. Those within 0.3 eV can differ, since a flatter band nearby can outweigh that state.", "The rest of the states lies in shells that aren't named, such as most elements' outer s, or in no orbital, as between the atoms. Most metals' empty p shells aren't projected on, so their neighbours' counts and shares take in part of that weight.", "The remaining notes are on the crystal's structure and ground state.", "In our tests on oxides, the gap in r²SCAN with a U missed measured ones by 0.5 eV on average, and was about as often too wide as too narrow.", "r²SCAN+U can choose the wrong magnetic order, or give one to a crystal that really has none."], "caution": "Some of these results are doubtful; see the notes after them.", "values": {"filled_shells": {"Cr 3d": {"electrons_per_atom": 4.4, "centre_eV": -1.6, "lower_mark_eV": -6.1, "upper_mark_eV": 0.0}, "H 1s": {"electrons_per_atom": 0.4, "centre_eV": -9.73, "lower_mark_eV": -10.9, "upper_mark_eV": -7.0}, "S 3p": {"electrons_per_atom": 1.2, "centre_eV": -8.53, "lower_mark_eV": -9.8, "upper_mark_eV": -6.1}, "O 2p": {"electrons_per_atom": 5.0, "centre_eV": -5.98, "lower_mark_eV": -10.0, "upper_mark_eV": -3.1}}, "shares_within_0.3_eV_of_the_valence_band_top_percent": {"Cr 3d": 79, "O 2p": 13, "S 3p": 1, "the rest": 8}, "shares_within_0.3_eV_of_the_conduction_band_bottom_percent": {"Cr 3d": 77, "O 2p": 13, "H 1s": 1, "S 3p": 1, "the rest": 10}, "shares_of_the_highest_filled_state_percent": {"Cr 3d": 78, "O 2p": 13, "S 3p": 1, "the rest": 8}, "shares_of_the_lowest_empty_state_percent": {"Cr 3d": 77, "O 2p": 11, "S 3p": 1, "H 1s": 1, "the rest": 11}}, "structure": {"cell": {"a": 5.629, "b": 13.271, "c": 7.485, "beta": 95.21}, "sites": [["Cr", "4a", 0, 0.134, 0], ["H", "4a", 0.0863, 0.1051, 0.3567], ["H", "4a", 0.0501, 0.3349, 0.5352], ["H", "4a", 0.1855, 0.3092, 0.7253], ["H", "4a", 0.2341, 0.1977, 0.2926], ["H", "4a", 0.3654, 0.0812, 0.7924], ["H", "4a", 0.3894, 0.0252, 0.9793], ["S", "4a", 0.2387, 0.3832, 0.0808], ["O", "4a", 0.021, 0.4406, 0.1118], ["O", "4a", 0.1685, 0.1321, 0.2562], ["O", "4a", 0.1829, 0.3005, 0.9518], ["O", "4a", 0.1996, 0.3091, 0.595], ["O", "4a", 0.3207, 0.0859, 0.9165], ["O", "4a", 0.3313, 0.3351, 0.2544], ["O", "4a", 0.4208, 0.4506, 0.0158]], "relaxed_in": "r²SCAN+U (U = 1 eV on Cr)", "starting_structure": "a measured one from the Crystallography Open Database"}, "ground_state": {"method": "r²SCAN+U", "program": "our DFT code", "energy_above_hull_meV_per_atom": 62, "magnetic_order": "antiferromagnetic"}, "notes_on_the_results": {"notes": ["What a shell has below the lowest energy that is counted, as in the 2s bands of N, O and F, is left out, so its count can be short. That limit may run through a band here, so the marks and centres of H 1s may depend on it.", "The remaining notes are on the crystal's structure and ground state.", "The electrons with a U may settle in several states, and this is the lowest that a search found in this cell."]}, "run_times": {"this_property": ["Our DFT code, r²SCAN+U single point with density of states (60 atoms, 60 k-points, 400-point k-mesh for the density of states, spin-polarised): 9.0 min on 16 vCPUs (AMD EPYC)."]}}